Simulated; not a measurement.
{"formula": "Al2SnBr8", "space_group": "C2/m", "property": "spin–orbit splittings at the band edges", "method": {"name": "r²SCAN with spin–orbit coupling", "program": "dft", "known_error": "In our tests on 11 semiconductors with no atom heavier than tellurium, r²SCAN's split-off energies were typically 5% under the measured ones (in Carrier and Wei, arXiv:cond-mat/0403409), while its gaps are usually too narrow, and its spin splittings have had only one test against measurement (Sakano et al., arXiv:1205.3005)."}, "notes": ["The bands, and so the gap, were made self-consistent with spin–orbit coupling, with no atom moved.", "The crystal has an inversion, which with time reversal keeps every level twofold, so no band's spins are split.", "Coordinates of k are in the reciprocal axes of the conventional cell.", "The remaining notes are on the crystal's structure and ground state.", "The crystal lies 18 meV per atom above another structure of this formula, one built by analogy with a form of CdAl₂Br₈, in space group Pc.", "The gap of a halide in r²SCAN+rVV10 is typically 25 to 35% too narrow, by our tests."], "values": {"r²SCAN_gap_without_the_coupling_eV": 3.36, "r²SCAN_gap_with_the_coupling_eV": 3.26, "valence_top_at": "near k = (0.83, 0.02, −0.19)", "conduction_bottom_at": "zone-boundary point k = (0, 0, 0.5)", "valence_spin_splitting_meV": 0, "valence_spin_splitting_coefficient_α_eV_Å": 0, "conduction_spin_splitting_meV": 0, "conduction_spin_splitting_coefficient_α_eV_Å": 0}, "structure": {"cell": {"a": 13.936, "b": 8.057, "c": 6.627, "beta": 96.81}, "sites": [["Al", "4i", 0.1855, 0, 0.6359], ["Sn", "2a", 0, 0, 0], ["Br", "4i", 0.1828, 0, 0.2837], ["Br", "4i", 0.3426, 0, 0.7714], ["Br", "8j", 0.0993, 0.2287, 0.7358]], "relaxed_in": "r²SCAN+rVV10", "starting_structure": "a calculated one, made by putting other elements into a structure from the Materials Project or the Crystallography Open Database and relaxing it with the learned potential PET-OMat"}, "ground_state": {"method": "r²SCAN+rVV10", "program": "dft", "energy_above_hull_meV_per_atom": 18, "magnetic_order": "none"}, "notes_on_the_results": {"notes": ["Without the coupling, neither edge is a threefold level that lies clear of the other bands, so no split-off energy is given."]}, "run_times": {"this_property": ["r²SCAN single point, 2 runs (11 atoms): 10 s (30 k-points) and 20 s (120 k-points) on 4 vCPUs (Intel Xeon).", "r²SCAN single point with band energies, 2 runs (11 atoms, 30 k-points): 6 s (bands at 53 k-points) and 7 s (bands at 78 k-points) on 16 vCPUs (AMD EPYC).", "r²SCAN single point with band energies (11 atoms, 30 k-points, bands at 15 k-points): 12 s on 4 vCPUs (Intel Xeon).", "r²SCAN+SOC single point with band energies (11 atoms, 30 k-points, with a search for the band edges over many further k-points): 10 s on 16 vCPUs (AMD EPYC).", "Together these used 8.9 vCPU-minutes."]}}